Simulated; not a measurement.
{"formula": "LiSr2PuO6", "space_group": "P2_1/c", "property": "relaxed structure and formation energy", "method": {"name": "r²SCAN+U (U = 1 eV on Pu)", "program": "dft", "known_error": "On 18 oxides and halides of Np and Pu in our tests, each left out of the fit of its elements' energies, it missed measured formation enthalpies by 0.04 eV per atom on average, but, partly against estimated enthalpies, it put some halides 0.05 to 0.27 too low."}, "notes": ["A learned potential took the relaxation's first steps, and DFT finished it. No distortion of lower symmetry was looked for, except any that an order of spins or orbitals brings, so the crystal may be unstable against one.", "The values with spin–orbit coupling rest on a further run, with no atom moved and the spins started along c. All the others leave it out.", "The hull is built from a list of measured and predicted phases of these elements, in the same method. Most of those were relaxed by a learned potential and then loosely by DFT, which in a few left the potential's cell as it was.", "The energies of the metals with a U, and of O₂, F₂ and Cl₂, each have a shift that is fitted to measured formation enthalpies.", "The density takes Pu's mass number as 244.", "A label such as O1 counts that element's sites, in the structure's order.", "The formation energy is relative to bcc Li, fcc Sr (ferromagnetic in r²SCAN, unlike the real metal; the moments lower that metal by about 8 meV per Sr atom), Pu's fitted energy and O₂'s fitted energy.", "Our list of phases has no other structure of this formula, so none was compared.", "The moments on plutonium are the spins alone, without the orbital moment, which opposes the spin and is usually as large or larger. The real moments on plutonium, and their order, may be quite different, or they may vanish.", "Plutonium has no stable isotope, so this crystal is radioactive.", "The formation energy isn't corrected for spin–orbit coupling.", "In our tests on NpO₂ and PuO₂, the gap in r²SCAN+U was 0.9 to 1.4 eV too narrow (against the measured gaps in McCleskey et al., J. Appl. Phys. 113, 013515, 2013).", "With spin–orbit coupling a gap in r²SCAN+U is usually too narrow, so it needn't be nearer the real one than the gap without.", "r²SCAN+U can choose the wrong magnetic order, or give one to a crystal that really has none."], "caution": "Some of these results are doubtful; see the notes after them.", "values": {"formation_energy_eV_per_atom": -2.806, "energy_above_hull_meV_per_atom": 0, "band_gap_eV": 2.28, "gap_is_direct": false, "least_direct_gap_eV": 2.31, "density_g_per_cm3": 6.41, "volume_Å3_per_atom": 13.52, "magnetic_order": "antiferromagnetic", "kind_of_order_is_decided_in_this_method": false, "net_moment_μB_per_formula_unit": 0.0, "band_gap_with_spin_orbit_eV": 1.73, "dimensions_of_bonding": 3, "is_polar": false, "nearest_neighbours_Å": {"Pu–O": 1.99, "Li–O": 2.14, "Sr–O": 2.52}, "neighbours": {"Li": "6 O (2 at 2.14, 2 at 2.18 and 2 at 2.19 Å) [LiO₆ octahedron]", "Sr": "10 O (8 at 2.52 to 2.86 and 2 at 3.26 to 3.29 Å) [2 more O at 3.44 to 3.45 Å]", "Pu": "6 O (2 at 1.99 and 4 at 2.00 Å) [PuO₆ octahedron]", "O1": "1 Pu at 2.00 Å, 1 Li at 2.18 Å and 3 Sr (1 at 2.54, 1 at 2.78 and 1 at 2.82 Å)", "O2": "1 Pu at 2.00 Å, 1 Li at 2.19 Å and 3 Sr (1 at 2.54, 1 at 2.76 and 1 at 2.86 Å)", "O3": "1 Pu at 1.99 Å, 1 Li at 2.14 Å and 4 Sr (2 at 2.52 to 2.62 and 2 at 3.26 to 3.29 Å)"}, "shortest_distances_of_other_pairs_Å": {"Li–Sr": 3.35, "Sr–Pu": 3.37}, "lowest_mixture_of_other_formulas": [{"formula": "Sr2PuO5", "space_group": "P2_1/c", "share_of_atoms": 0.64, "formation_energy_eV_per_atom": -3.068, "structure_is_by_analogy": true}, {"formula": "Li5PuO6", "space_group": "C2/m", "share_of_atoms": 0.24, "formation_energy_eV_per_atom": -2.348, "structure_is_from": "Alexandria"}, {"formula": "SrO2", "space_group": "C2/c", "share_of_atoms": 0.12, "formation_energy_eV_per_atom": -2.196, "structure_is_from": "OQMD"}], "energy_above_that_mixture_meV_per_atom": -16}, "structure": {"cell": {"a": 5.769, "b": 5.802, "c": 9.916, "beta": 125.41}, "sites": [["Li", "2a", 0, 0, 0], ["Sr", "4e", 0.2416, 0.0374, 0.7481], ["Pu", "2d", 0.5, 0, 0.5], ["O", "4e", 0.188, 0.2017, 0.464], ["O", "4e", 0.2605, 0.7238, 0.46], ["O", "4e", 0.3326, 0.0185, 0.2595]], "relaxed_in": "r²SCAN+U (U = 1 eV on Pu)", "before_relaxation": {"source": "a calculated one from the Alexandria database", "space_group": "P2_1/c", "cell": {"a": 5.825, "b": 5.902, "c": 10.017, "beta": 125.34}, "sites": [["Li", "2a", 0, 0, 0], ["Sr", "4e", 0.2401, 0.042, 0.7479], ["Pu", "2d", 0.5, 0, 0.5], ["O", "4e", 0.1849, 0.1973, 0.4621], ["O", "4e", 0.2611, 0.724, 0.4561], ["O", "4e", 0.3394, 0.0233, 0.2608]]}}, "notes_on_the_results": {"notes": ["The lowest orders that were compared lie within 1 meV per magnetic atom of each other, so in this method the crystal would order only below about 10 K, if at all, unless other pairs of spins couple more strongly.", "Through its 6 O, Li shares faces with 4 Sr, edges with 4 Sr, and corners with 6 Pu. Through its 10 O, Sr shares faces with 2 Li, 2 Sr and 2 Pu, edges with 2 Li, 4 Sr and 2 Pu, and corners with 8 Sr. Through its 6 O, Pu shares faces with 4 Sr, edges with 4 Sr, and corners with 6 Li.", "The SrO₂ in the mixture lies 9 meV per atom below a measured form, which is in space group I4/mmm (COD 1010114).", "The relaxed crystal is itself among the listed phases, one from Alexandria.", "The magnetic order is undecided, since the lowest states are too close to rank with confidence.", "The gap depends on the order: in r²SCAN+U and on the same k-points, another state, with a net moment of 1.0 μB per formula unit, has a gap that is 0.12 eV narrower.", "Occupations of the f shells' natural orbitals, out of 1 for each spin, with U = 1 eV on Pu: Pu, majority 0.99, 0.52 × 3, 0.22 × 2, 0.21 and minority 0.37 × 3, 0.20 × 2, 0.19, 0.00. These 5f orbitals are found without spin–orbit coupling, which would mix them, so the real states are combinations of them.", "The electrons with a U may settle in several states, and this is the lowest that a search found in this cell.", "The band gap is indirect, from the zone-boundary point k = (0, 0.5, 0.5) to the zone-boundary point k = (0.5, 0.5, −0.5). The least direct gap lies at the zone-boundary point k = (0.5, 0, 0). Here k is in the reciprocal axes of the conventional cell."]}, "run_times": {"relaxation_and_ground_state": ["The learned potential PET-OMat, first guess at the structure, which DFT may not use (20 atoms): 11 s on 4 vCPUs (AMD EPYC).", "r²SCAN+U single point, 8 runs (20 atoms): from 14 s (36 k-points, light settings) to 96 s (36 k-points, spin-polarised) on 4 vCPUs (Intel Xeon), summing to 8.3 min.", "r²SCAN+U single point, 10 runs (spin-polarised): from 14 s (40 atoms, 16 k-points, light settings) to 2.2 min (20 atoms, 150 k-points) on 16 vCPUs, summing to 7.1 min.", "r²SCAN+U search for the lowest filling of the orbitals, 2 runs (20 atoms, 8 k-points, spin-polarised, light settings): 37 s to 1.9 min each on 4 vCPUs (Intel Xeon).", "r²SCAN+U relaxation (20 atoms, 36 k-points, spin-polarised, 8 steps): 63 s on 16 vCPUs (Intel Xeon).", "r²SCAN+U single point with band energies, 4 runs (20 atoms, spin-polarised): from 12 s (24 k-points, bands at 12 k-points) to 2.0 min (150 k-points, bands at 147 k-points) on 16 vCPUs, summing to 4.8 min.", "r²SCAN+U+SOC single point with band energies, 2 runs (20 atoms, 24 k-points): 1.8 min (bands at 12 k-points) and 9.1 min (with a search for the band edges over many further k-points) on 16 vCPUs (Intel Xeon).", "Together these used 7.1 vCPU-hours."]}}